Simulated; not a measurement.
{"material": "V₂C on 6H-SiC(0001)", "family": "contacts to silicon carbide", "design": {"semiconductor": "6H-SiC", "face": "(0001)", "contact": "V2C"}, "name": "V₂C on 6H-SiC(0001)", "semiconductor": "6H-SiC", "semiconductor_face": "(0001)", "contact": "V2C", "contact_structure": "relaxed from COD 1533881", "contact_space_group": "Pbcn", "spin": "none, so any magnetic order is left out", "terminating_element": null, "segregated_element": null, "method": "Periodic cells of alternating semiconductor and contact, each with two interfaces and its own orientation of the contact, which takes the strain. The learned potential PET-MAD chose each cell's endings and arrangement. Our DFT code then relaxed all but the semiconductor's middle in r²SCAN (PAW, 480 eV). A barrier joins r²SCAN's Fermi level to the bulk's HSE06 band edges through the electrostatic potential in that middle, with spin–orbit coupling in the valence edge. It is the named face's, and the interface energy is the mean of that face's and the opposite one's. The interface energy is against the bulk semiconductor and the strained contact, whose strain energy is the learned potential's, at the chemical potentials given, which are in the middle of any range that is left free, and against the pure element for any added atoms. That with no reservoir has each cell at the potentials that favour it least, of those that the two crystals allow. A relaxation has settled once its forces are under 0.12 eV/Å and the next step promises under 0.03 eV, or once they are under 0.35 eV/Å and two steps have gained under 0.03 eV.", "check_against_measurements": {"summary": "This method failed its comparison with measurements on such contacts. Against 8 published barriers of cleanly laid or reacted contacts on bare 6H-SiC, it was 0.39 eV off (root mean square), and 0.18 eV too high on average. Seven more, on oxygen-covered 3C-SiC, were 0.71 eV too low. Over all 15, the difference between two contacts was 0.51 eV off, which is worse than the 0.41 eV of predicting none, and had the right sign in only 12 of 23 pairs that differ by 0.2 eV or more. Most compounds, and interface energies, are unchecked. The calculated gaps are 0.11 to 0.14 eV under the measured ones in Hara's thesis (Kyoto University). So these values are this method's, and aren't known to be a real contact's.", "properties": {}}, "notes": ["on this polar face the barrier is rough, as the potential's slope in the semiconductor's middle is followed in a straight line to the face", "every interface is clean and at 0 K; the search lets the outer 3 to 4 Å of each crystal mix, which for a reactive metal can take up most or all of the contact, as that may be only 11 Å thick", "the search is short and can miss the lowest arrangement, and the barriers have no image lowering or band bending", "the k-mesh is shifted to leave out the zone's centre, so states at a band's very edge aren't sampled; a negative barrier means that the Fermi level lies in the band, and its size is rough", "VASP supplied the band edges' small steps from the k-mesh to the true extrema, and the spin–orbit shift", "the search could add or remove outer atoms, so the element that meets the contact needn't be the one that usually ends this face"], "electron_barrier_eV": 1.06, "hole_barrier_eV": 1.84, "hse06_band_gap_eV": 2.91, "interface_energy_J_per_m2": 2.66, "interface_energy_with_no_reservoir_J_per_m2": 2.93, "values_are": "means over the cells", "cells_without_a_result": 0, "barrier_standard_error_eV": 0.19, "barrier_standard_error_is": "from the 0.27 eV by which such a contact's cells usually scatter", "chemical_potentials_against_the_elements_eV": {"Si": -0.36, "C": -0.36, "V": -0.72}, "cells": [{"contact_face": "(011)", "contact_strains_percent": [5.0, 2.3], "area_angstrom2": 73.8, "formula": "C103Si79V61", "electron_barrier_eV": 1.0, "hole_barrier_eV": 1.91, "interface_energy_J_per_m2": 2.73, "rough_electron_barrier_at_the_opposite_face_eV": 1.59, "k_mesh": [4, 4, 1], "largest_force_eV_per_angstrom": 0.087, "relaxation_settled": true, "thickest_mixed_layer_angstrom": 0.0, "contact_atoms": 92, "contact_atoms_over_3.6_angstrom_from_the_semiconductors": 60, "structure_from_the_learned_potential": {"lattice_angstrom": [[9.23, 0.0, 0.0], [-4.615, 7.993, 0.0], [-2.099, 3.787, 35.783]], "species": ["V", "V", "C", "C", "V", "V", "V", "V", "C", "C", "V", "V", "V", "V", "C", "V", "V", "C", "V", "C", "V", "V", "Si", "Si", "Si", "Si", "Si", "Si", "Si", "C", "C", "C", "C", "C", "C", "C", "C", "C", "Si", "Si", "Si", "Si", "Si", "Si", "Si", "Si", "Si", "C", "C", "C", "C", "C", "C", "C", "C", "C", "Si", "Si", "Si", "Si", "Si", "Si", "Si", "Si", "Si", "C", "C", "C", "C", "C", "C", "C", "C", "C", "Si", "Si", "Si", "Si", "Si", "Si", "Si", "Si", "Si", "C", "C", "C", "C", "C", "C", "C", "C", "C", "Si", "Si", "Si", "Si", "Si", "Si", "Si", "Si", "Si", "C", "C", "C", "C", "C", "C", "C", "C", "C", "Si", "Si", "Si", "Si", "Si", "Si", "Si", "Si", "Si", "C", "C", "C", "C", "C", "C", "C", "C", "C", "Si", "Si", "Si", "Si", "Si", "Si", "Si", "Si", "Si", "C", "C", "C", "C", "C", "C", "C", "C", "C", "Si", "Si", "Si", "Si", "Si", "Si", "Si", "Si", "Si", "C", "C", "C", "C", "C", "C", "C", "C", "C", "Si", "Si", "Si", "Si", "Si", "Si", "Si", "Si", "Si", "V", "V", "V", "C", "C", "C", "V", "V", "V", "V", "V", "C", "C", "C", "V", "V", "V", "V", "C", "C", "V", "V", "V", "V", "C", "C", "V", "V", "V", "V", "C", "C", "V", "V", "V", "V", "C", "C", "V", "V", "V", "V", "C", "C", "V", "V", "V", "V", "C", "C", "V", "V", "V", "V", "C", "C", "V", "V", "V", "V", "C", "C", "V", "V", "V", "V", "C", "C", "V", "V"], "cartesian_positions_angstrom": [[7.714, 1.259, -13.469], [5.279, 5.338, -13.274], [0.517, 1.132, -13.071], [-1.88, 5.149, -13.056], [0.238, 4.991, -12.89], [2.558, 0.958, -12.793], [0.468, 7.726, -12.532], [2.813, 3.744, -12.507], [2.597, 7.627, -12.442], [4.848, 3.738, -12.15], [6.877, 3.559, -11.957], [4.68, 7.626, -11.822], [0.379, 2.553, -11.605], [-1.964, 6.427, -11.45], [1.183, 4.346, -11.311], [2.167, 6.06, -11.277], [4.561, 1.997, -11.21], [3.655, 0.186, -11.131], [7.037, 0.946, -11.023], [-1.324, 2.758, -10.321], [4.727, 4.668, -10.258], [2.468, 1.372, -9.99], [0.103, 6.96, -9.994], [2.176, 3.978, -9.776], [-1.749, 4.626, -9.74], [-0.131, 1.395, -9.621], [-3.388, 6.884, -9.584], [3.393, 7.059, -9.559], [6.087, 2.585, -9.538], [0.026, 7.124, -8.03], [1.572, 4.382, -7.944], [3.028, 1.735, -7.95], [4.608, 4.454, -7.919], [-1.53, 4.49, -7.855], [6.145, 1.875, -7.808], [-0.036, 1.729, -7.779], [-3.096, 7.094, -7.758], [3.095, 7.105, -7.743], [0.052, 5.337, -7.34], [6.149, 0.048, -7.305], [4.529, 2.692, -7.287], [-1.521, 7.986, -7.29], [1.538, 2.626, -7.256], [3.091, 5.291, -7.248], [6.117, 5.301, -7.209], [-1.53, 2.705, -7.196], [4.614, 7.98, -7.102], [0.002, -0.002, -5.264], [7.697, 2.679, -5.324], [6.149, 5.318, -5.322], [-1.525, 7.982, -5.372], [1.533, 2.657, -5.352], [0.02, 5.337, -5.403], [1.53, 8.008, -5.385], [4.588, 2.667, -5.363], [3.071, 5.32, -5.344], [3.06, 7.099, -4.718], [6.138, 1.787, -4.735], [4.605, 4.433, -4.718], [-3.063, 7.096, -4.709], [0.001, 1.784, -4.7], [-1.525, 4.455, -4.724], [0.01, 7.106, -4.738], [3.073, 1.769, -4.73], [1.539, 4.436, -4.731], [3.077, 7.105, -2.831], [6.153, 1.776, -2.831], [4.615, 4.441, -2.831], [-3.077, 7.105, -2.831], [0.0, 1.776, -2.831], [-1.538, 4.441, -2.831], [0.0, 7.105, -2.831], [3.077, 1.776, -2.831], [1.538, 4.441, -2.831], [1.538, 6.217, -2.204], [4.615, 0.888, -2.204], [3.077, 3.553, -2.204], [4.615, 6.217, -2.204], [7.692, 0.888, -2.204], [6.153, 3.553, -2.204], [-1.538, 6.217, -2.204], [1.538, 0.888, -2.204], [0.0, 3.553, -2.204], [1.538, 6.217, -0.317], [4.615, 0.888, -0.317], [3.077, 3.553, -0.317], [4.615, 6.217, -0.317], [7.692, 0.888, -0.317], [6.153, 3.553, -0.317], [-1.538, 6.217, -0.317], [1.538, 0.888, -0.317], [0.0, 3.553, -0.317], [0.0, 0.0, 0.314], [7.692, 2.664, 0.314], [6.153, 5.329, 0.314], [-1.538, 7.993, 0.314], [1.538, 2.664, 0.314], [0.0, 5.329, 0.314], [1.538, 7.993, 0.314], [4.615, 2.664, 0.314], [3.077, 5.329, 0.314], [0.0, 0.0, 2.206], [7.692, 2.664, 2.206], [6.153, 5.329, 2.206], [-1.538, 7.993, 2.206], [1.538, 2.664, 2.206], [0.0, 5.329, 2.206], [1.538, 7.993, 2.206], [4.615, 2.664, 2.206], [3.077, 5.329, 2.206], [1.538, 6.217, 2.831], [4.615, 0.888, 2.831], [3.077, 3.553, 2.831], [4.615, 6.217, 2.831], [7.692, 0.888, 2.831], [6.153, 3.553, 2.831], [-1.538, 6.217, 2.831], [1.538, 0.888, 2.831], [0.0, 3.553, 2.831], [1.537, 6.211, 4.718], [4.616, 0.89, 4.727], [3.075, 3.553, 4.734], [4.619, 6.215, 4.719], [7.693, 0.892, 4.72], [6.149, 3.56, 4.726], [-1.537, 6.211, 4.713], [1.543, 0.89, 4.725], [-0.003, 3.558, 4.724], [3.076, 7.101, 5.325], [6.155, 1.787, 5.344], [4.612, 4.445, 5.36], [-3.067, 7.1, 5.335], [0.004, 1.784, 5.34], [-1.542, 4.442, 5.356], [-0.005, 7.098, 5.334], [3.078, 1.777, 5.361], [1.533, 4.438, 5.36], [3.075, 7.103, 7.201], [-3.056, 7.1, 7.219], [-0.009, 7.09, 7.213], [0.011, 1.788, 7.225], [6.162, 1.799, 7.238], [1.524, 4.433, 7.268], [-1.547, 4.443, 7.262], [3.081, 1.777, 7.272], [4.603, 4.45, 7.277], [-4.598, 7.995, 7.791], [1.522, 7.994, 7.788], [3.045, 5.344, 7.871], [4.62, 2.666, 7.886], [-3.078, 5.344, 7.886], [-1.522, 7.982, 7.88], [-1.511, 2.666, 7.885], [-0.014, 5.333, 7.894], [1.536, 2.653, 7.911], [-4.569, 7.987, 9.63], [6.119, 0.006, 9.625], [3.008, 5.35, 9.782], [-1.495, 7.971, 9.78], [-3.072, 5.337, 9.804], [-0.038, 5.327, 9.802], [4.613, 2.662, 9.82], [-1.47, 2.658, 9.809], [1.544, 2.616, 9.857], [3.088, 7.235, 10.223], [6.213, 1.733, 10.303], [4.577, 4.475, 10.315], [-3.08, 7.155, 10.407], [1.471, 4.402, 10.443], [3.096, 1.719, 10.453], [-1.547, 4.429, 10.468], [0.032, 1.642, 10.488], [0.062, 7.102, 10.516], [2.771, 5.779, 12.046], [4.995, 2.778, 12.24], [5.699, 5.426, 12.233], [3.311, 1.716, 12.333], [0.084, 1.035, 12.353], [-1.714, 4.562, 12.364], [7.309, 0.841, 12.431], [1.99, 0.37, 12.818], [0.14, 4.836, 12.928], [0.357, 7.622, 13.092], [2.58, 3.385, 13.259], [3.93, 4.934, 13.326], [2.353, 7.172, 13.403], [5.829, 1.565, 13.607], [4.393, 7.148, 13.725], [7.067, 3.197, 13.829], [-1.957, 5.9, 14.03], [0.09, 1.982, 14.122], [-1.287, 7.778, 14.306], [1.06, 3.828, 14.386], [4.086, 1.67, 14.557], [2.144, 5.67, 14.694], [6.945, 0.488, 15.009], [4.758, 4.492, 14.998], [-2.465, 4.392, 15.355], [-0.239, 0.391, 15.331], [-0.404, 4.314, 15.655], [1.817, 0.232, 15.583], [-0.218, 7.066, 15.887], [2.114, 3.083, 15.936], [4.212, 2.92, 16.158], [1.885, 6.926, 16.229], [6.245, 2.771, 16.488], [3.968, 6.777, 16.484], [-0.309, 1.664, 16.888], [-2.617, 5.683, 16.873], [-1.725, 7.518, 17.151], [0.589, 3.508, 17.197], [3.83, 1.381, 17.417], [1.534, 5.381, 17.46], [6.353, 0.192, 17.766], [4.065, 4.182, 17.745], [7.316, 2.052, 18.03], [5.01, 6.051, 18.036], [-3.331, 7.909, 18.328], [-1.02, 3.894, 18.341], [-0.66, 6.771, 18.7], [1.655, 2.781, 18.73], [3.7, 2.633, 18.996], [1.386, 6.629, 19.01], [5.788, 2.526, 19.266], [3.481, 6.519, 19.276], [6.021, 5.307, 19.596], [8.323, 1.301, 19.608], [1.179, 1.203, 19.89], [-1.122, 5.189, 19.869], [3.224, 1.034, 20.137], [0.92, 5.049, 20.173], [1.313, 7.903, 20.557], [3.574, 3.937, 20.538], [4.479, 5.78, 20.837], [6.828, 1.766, 20.839], [-3.815, 7.651, 21.14], [-1.47, 3.647, 21.133], [-1.246, 6.451, 21.423], [1.01, 2.46, 21.451], [4.304, 0.294, 21.682], [1.978, 4.325, 21.712], [2.874, 6.19, 21.997], [5.197, 2.128, 21.904]]}, "structure_relaxed_in_r2scan": {"lattice_angstrom": [[9.23, 0.0, 0.0], [-4.615, 7.993, 0.0], [-2.089, 3.838, 35.764]], "species": ["V", "V", "C", "C", "V", "V", "V", "V", "C", "C", "V", "V", "V", "V", "C", "V", "V", "C", "V", "C", "V", "V", "Si", "Si", "Si", "Si", "Si", "Si", "Si", "C", "C", "C", "C", "C", "C", "C", "C", "C", "Si", "Si", "Si", "Si", "Si", "Si", "Si", "Si", "Si", "C", "C", "C", "C", "C", "C", "C", "C", "C", "Si", "Si", "Si", "Si", "Si", "Si", "Si", "Si", "Si", "C", "C", "C", "C", "C", "C", "C", "C", "C", "Si", "Si", "Si", "Si", "Si", "Si", "Si", "Si", "Si", "C", "C", "C", "C", "C", "C", "C", "C", "C", "Si", "Si", "Si", "Si", "Si", "Si", "Si", "Si", "Si", "C", "C", "C", "C", "C", "C", "C", "C", "C", "Si", "Si", "Si", "Si", "Si", "Si", "Si", "Si", "Si", "C", "C", "C", "C", "C", "C", "C", "C", "C", "Si", "Si", "Si", "Si", "Si", "Si", "Si", "Si", "Si", "C", "C", "C", "C", "C", "C", "C", "C", "C", "Si", "Si", "Si", "Si", "Si", "Si", "Si", "Si", "Si", "C", "C", "C", "C", "C", "C", "C", "C", "C", "Si", "Si", "Si", "Si", "Si", "Si", "Si", "Si", "Si", "V", "V", "V", "C", "C", "C", "V", "V", "V", "V", "V", "C", "C", "C", "V", "V", "V", "V", "C", "C", "V", "V", "V", "V", "C", "C", "V", "V", "V", "V", "C", "C", "V", "V", "V", "V", "C", "C", "V", "V", "V", "V", "C", "C", "V", "V", "V", "V", "C", "C", "V", "V", "V", "V", "C", "C", "V", "V", "V", "V", "C", "C", "V", "V", "V", "V", "C", "C", "V", "V"], "cartesian_positions_angstrom": [[7.711, 1.22, -13.484], [5.28, 5.277, -13.255], [0.512, 1.089, -13.076], [-1.874, 5.083, -13.083], [0.26, 4.972, -12.921], [2.57, 0.948, -12.831], [0.504, 7.639, -12.615], [2.845, 3.676, -12.528], [2.63, 7.602, -12.461], [4.902, 3.655, -12.164], [6.931, 3.456, -12.014], [4.674, 7.56, -11.86], [0.4, 2.507, -11.612], [-1.917, 6.381, -11.491], [1.156, 4.324, -11.328], [2.252, 5.975, -11.347], [4.613, 1.874, -11.258], [3.595, 0.141, -11.218], [7.024, 0.878, -11.014], [-1.382, 2.65, -10.308], [4.676, 4.617, -10.279], [2.541, 1.443, -10.019], [0.306, 7.475, -9.99], [2.086, 3.942, -9.765], [-1.834, 4.557, -9.764], [-0.116, 1.415, -9.603], [-3.351, 6.796, -9.62], [3.406, 7.012, -9.567], [6.028, 2.502, -9.507], [0.047, 7.169, -8.042], [1.556, 4.385, -7.941], [3.03, 1.754, -7.932], [4.604, 4.45, -7.913], [-1.537, 4.485, -7.883], [6.143, 1.876, -7.776], [-0.034, 1.719, -7.773], [-3.094, 7.086, -7.785], [3.098, 7.097, -7.753], [0.041, 5.358, -7.379], [6.162, 0.052, -7.275], [4.534, 2.695, -7.251], [-1.524, 7.999, -7.306], [1.533, 2.63, -7.246], [3.083, 5.288, -7.247], [6.118, 5.3, -7.21], [-1.532, 2.708, -7.194], [4.62, 7.966, -7.111], [0.005, -0.005, -5.269], [7.7, 2.683, -5.318], [6.149, 5.317, -5.323], [-1.527, 7.986, -5.376], [1.53, 2.66, -5.343], [0.014, 5.348, -5.417], [1.536, 8.01, -5.367], [4.588, 2.669, -5.342], [3.069, 5.32, -5.342], [3.065, 7.099, -4.716], [6.141, 1.791, -4.729], [4.604, 4.435, -4.714], [-3.061, 7.096, -4.712], [0.002, 1.783, -4.7], [-1.524, 4.459, -4.728], [0.006, 7.109, -4.741], [3.07, 1.77, -4.726], [1.532, 4.442, -4.735], [3.077, 7.105, -2.831], [6.153, 1.776, -2.831], [4.615, 4.441, -2.831], [-3.077, 7.105, -2.831], [0.0, 1.776, -2.831], [-1.538, 4.441, -2.831], [0.0, 7.105, -2.831], [3.077, 1.776, -2.831], [1.538, 4.441, -2.831], [1.538, 6.217, -2.204], [4.615, 0.888, -2.204], [3.077, 3.553, -2.204], [4.615, 6.217, -2.204], [7.692, 0.888, -2.204], [6.153, 3.553, -2.204], [-1.538, 6.217, -2.204], [1.538, 0.888, -2.204], [0.0, 3.553, -2.204], [1.538, 6.217, -0.317], [4.615, 0.888, -0.317], [3.077, 3.553, -0.317], [4.615, 6.217, -0.317], [7.692, 0.888, -0.317], [6.153, 3.553, -0.317], [-1.538, 6.217, -0.317], [1.538, 0.888, -0.317], [0.0, 3.553, -0.317], [0.0, 0.0, 0.314], [7.692, 2.664, 0.314], [6.153, 5.329, 0.314], [-1.538, 7.993, 0.314], [1.538, 2.664, 0.314], [0.0, 5.329, 0.314], [1.538, 7.993, 0.314], [4.615, 2.664, 0.314], [3.077, 5.329, 0.314], [0.0, 0.0, 2.206], [7.692, 2.664, 2.206], [6.153, 5.329, 2.206], [-1.538, 7.993, 2.206], [1.538, 2.664, 2.206], [0.0, 5.329, 2.206], [1.538, 7.993, 2.206], [4.615, 2.664, 2.206], [3.077, 5.329, 2.206], [1.538, 6.217, 2.831], [4.615, 0.888, 2.831], [3.077, 3.553, 2.831], [4.615, 6.217, 2.831], [7.692, 0.888, 2.831], [6.153, 3.553, 2.831], [-1.538, 6.217, 2.831], [1.538, 0.888, 2.831], [0.0, 3.553, 2.831], [1.534, 6.211, 4.717], [4.613, 0.89, 4.727], [3.073, 3.553, 4.735], [4.617, 6.214, 4.72], [7.689, 0.891, 4.721], [6.145, 3.559, 4.725], [-1.541, 6.212, 4.71], [1.54, 0.889, 4.726], [-0.006, 3.557, 4.722], [3.074, 7.1, 5.327], [6.152, 1.788, 5.347], [4.608, 4.444, 5.364], [-3.069, 7.1, 5.339], [-0.001, 1.784, 5.342], [-1.548, 4.442, 5.353], [-0.009, 7.098, 5.332], [3.076, 1.777, 5.364], [1.53, 4.438, 5.359], [3.073, 7.102, 7.201], [-3.063, 7.1, 7.223], [-0.013, 7.09, 7.205], [0.003, 1.785, 7.224], [6.155, 1.797, 7.241], [1.52, 4.431, 7.264], [-1.557, 4.442, 7.252], [3.078, 1.776, 7.274], [4.6, 4.45, 7.287], [-4.604, 7.996, 7.802], [1.519, 7.99, 7.788], [3.037, 5.345, 7.879], [4.616, 2.662, 7.898], [-3.081, 5.346, 7.894], [-1.524, 7.979, 7.884], [-1.518, 2.669, 7.89], [-0.024, 5.33, 7.886], [1.527, 2.65, 7.913], [-4.573, 7.99, 9.637], [6.124, -0.009, 9.621], [3.0, 5.352, 9.795], [-1.492, 7.971, 9.782], [-3.079, 5.354, 9.821], [-0.046, 5.32, 9.78], [4.614, 2.66, 9.843], [-1.486, 2.666, 9.808], [1.531, 2.613, 9.849], [3.096, 7.257, 10.264], [6.222, 1.706, 10.338], [4.571, 4.476, 10.328], [-3.081, 7.177, 10.427], [1.451, 4.392, 10.431], [3.08, 1.715, 10.458], [-1.546, 4.436, 10.482], [0.016, 1.648, 10.492], [0.067, 7.088, 10.519], [2.718, 5.728, 12.035], [4.972, 2.764, 12.245], [5.706, 5.402, 12.246], [3.285, 1.717, 12.332], [0.106, 1.073, 12.368], [-1.67, 4.576, 12.378], [7.329, 0.899, 12.47], [1.98, 0.37, 12.848], [0.161, 4.966, 13.021], [0.384, 7.609, 13.122], [2.62, 3.372, 13.302], [3.882, 5.005, 13.35], [2.389, 7.183, 13.386], [5.799, 1.53, 13.613], [4.452, 7.16, 13.69], [7.035, 3.209, 13.822], [-1.982, 5.922, 14.048], [0.089, 1.997, 14.133], [-1.288, 7.787, 14.3], [1.062, 3.815, 14.392], [4.088, 1.67, 14.573], [2.131, 5.674, 14.677], [6.938, 0.446, 14.994], [4.778, 4.52, 14.967], [-2.453, 4.395, 15.349], [-0.251, 0.379, 15.299], [-0.398, 4.34, 15.671], [1.824, 0.275, 15.596], [-0.199, 7.017, 15.847], [2.12, 3.028, 15.936], [4.225, 2.934, 16.148], [1.906, 6.907, 16.223], [6.253, 2.78, 16.484], [3.991, 6.774, 16.48], [-0.292, 1.667, 16.858], [-2.605, 5.667, 16.886], [-1.698, 7.503, 17.121], [0.608, 3.499, 17.182], [3.879, 1.356, 17.405], [1.592, 5.351, 17.452], [6.34, 0.194, 17.731], [4.047, 4.193, 17.712], [7.335, 2.043, 18.006], [5.027, 6.052, 18.027], [-3.292, 7.895, 18.308], [-0.989, 3.878, 18.341], [-0.648, 6.755, 18.676], [1.678, 2.76, 18.7], [3.721, 2.629, 18.955], [1.396, 6.63, 18.971], [5.808, 2.538, 19.248], [3.498, 6.556, 19.249], [6.041, 5.267, 19.566], [8.34, 1.259, 19.552], [1.204, 1.193, 19.868], [-1.107, 5.18, 19.862], [3.25, 1.042, 20.117], [0.93, 5.052, 20.137], [1.333, 7.91, 20.519], [3.585, 3.939, 20.488], [4.488, 5.776, 20.788], [6.874, 1.744, 20.796], [-3.758, 7.621, 21.108], [-1.428, 3.618, 21.128], [-1.268, 6.467, 21.389], [0.995, 2.465, 21.408], [4.339, 0.296, 21.654], [1.994, 4.329, 21.663], [2.893, 6.191, 21.949], [5.257, 2.132, 21.889]]}}, {"contact_face": "(010)", "contact_strains_percent": [6.5, 2.3], "area_angstrom2": 49.2, "formula": "C75Si60V40", "electron_barrier_eV": 1.13, "hole_barrier_eV": 1.78, "interface_energy_J_per_m2": 2.59, "rough_electron_barrier_at_the_opposite_face_eV": 1.13, "k_mesh": [6, 4, 1], "largest_force_eV_per_angstrom": 0.106, "relaxation_settled": true, "thickest_mixed_layer_angstrom": 0.0, "contact_atoms": 60, "contact_atoms_over_3.6_angstrom_from_the_semiconductors": 34, "structure_from_the_learned_potential": {"lattice_angstrom": [[0.0, 5.329, 0.0], [-9.23, 0.0, 0.0], [3.934, -1.777, 38.715]], "species": ["V", "V", "V", "V", "C", "C", "C", "V", "C", "V", "V", "V", "C", "V", "V", "V", "V", "C", "Si", "Si", "Si", "Si", "Si", "Si", "C", "C", "C", "C", "C", "C", "Si", "Si", "Si", "Si", "Si", "Si", "C", "C", "C", "C", "C", "C", "Si", "Si", "Si", "Si", "Si", "Si", "C", "C", "C", "C", "C", "C", "Si", "Si", "Si", "Si", "Si", "Si", "C", "C", "C", "C", "C", "C", "Si", "Si", "Si", "Si", "Si", "Si", "C", "C", "C", "C", "C", "C", "Si", "Si", "Si", "Si", "Si", "Si", "C", "C", "C", "C", "C", "C", "Si", "Si", "Si", "Si", "Si", "Si", "C", "C", "C", "C", "C", "C", "Si", "Si", "Si", "Si", "Si", "Si", "C", "C", "C", "C", "C", "C", "Si", "Si", "Si", "Si", "Si", "Si", "C", "C", "C", "C", "C", "C", "Si", "Si", "Si", "Si", "Si", "Si", "C", "C", "C", "V", "V", "V", "V", "V", "V", "V", "C", "C", "V", "C", "V", "C", "V", "V", "V", "V", "V", "V", "V", "C", "C", "C", "C", "V", "V", "V", "V", "V", "V", "V", "V", "C", "C", "C", "C", "V", "V", "V", "V"], "cartesian_positions_angstrom": [[-0.514, 4.347, -16.713], [-2.818, 2.47, -16.7], [-7.41, 2.442, -16.685], [-5.162, 4.336, -16.655], [-4.009, 0.748, -16.602], [-8.567, 0.723, -16.62], [-1.665, 3.44, -15.28], [-0.436, 1.802, -15.278], [-6.28, 3.328, -15.255], [-2.872, 5.103, -15.245], [-7.455, 5.089, -15.182], [-5.081, 1.585, -15.05], [-1.608, 0.853, -14.034], [-2.85, 2.378, -14.016], [-0.573, 4.532, -13.973], [-5.132, 4.279, -13.925], [-7.412, 2.358, -13.914], [-6.34, 0.656, -13.638], [-4.35, 0.843, -12.466], [-7.846, 0.516, -12.321], [-3.146, 3.955, -12.26], [-1.949, 0.661, -12.23], [-8.769, 3.521, -12.155], [-6.393, 3.619, -12.081], [-4.631, 0.913, -10.502], [-1.532, 0.905, -10.409], [-7.696, 0.843, -10.397], [-3.092, 3.593, -10.39], [-9.193, 3.528, -10.329], [-6.156, 3.55, -10.264], [-3.097, 1.804, -9.811], [-6.159, 1.749, -9.789], [-1.529, 4.439, -9.77], [-9.22, 1.75, -9.767], [-4.614, 4.477, -9.76], [-7.69, 4.437, -9.664], [-3.084, 1.783, -7.91], [-6.154, 1.759, -7.889], [-1.534, 4.443, -7.884], [-9.232, 1.762, -7.878], [-4.613, 4.459, -7.876], [-7.694, 4.439, -7.813], [-4.619, 2.668, -7.254], [-1.542, 2.663, -7.251], [-3.074, 0.009, -7.247], [-7.692, 2.649, -7.229], [-0.007, -0.003, -7.215], [-6.148, 0.001, -7.215], [-6.151, 5.329, -5.333], [-7.692, 2.656, -5.341], [-3.076, 5.334, -5.354], [-4.616, 2.667, -5.357], [-0.005, -0.002, -5.333], [-1.541, 2.665, -5.355], [-7.692, 4.438, -4.716], [-0.004, 1.775, -4.716], [-4.612, 4.442, -4.719], [-6.151, 1.776, -4.716], [-1.543, 4.44, -4.718], [-3.078, 1.778, -4.722], [-7.692, 4.441, -2.831], [0.0, 1.776, -2.831], [-4.615, 4.441, -2.831], [-6.153, 1.776, -2.831], [-1.538, 4.441, -2.831], [-3.077, 1.776, -2.831], [0.0, 3.553, -2.204], [-1.538, 0.888, -2.204], [-6.153, 3.553, -2.204], [-7.692, 0.888, -2.204], [-3.077, 3.553, -2.204], [-4.615, 0.888, -2.204], [0.0, 3.553, -0.317], [-1.538, 0.888, -0.317], [-6.153, 3.553, -0.317], [-7.692, 0.888, -0.317], [-3.077, 3.553, -0.317], [-4.615, 0.888, -0.317], [-6.153, 5.329, 0.314], [-7.692, 2.664, 0.314], [-3.077, 5.329, 0.314], [-4.615, 2.664, 0.314], [0.0, 0.0, 0.314], [-1.538, 2.664, 0.314], [-6.153, 5.329, 2.206], [-7.692, 2.664, 2.206], [-3.077, 5.329, 2.206], [-4.615, 2.664, 2.206], [0.0, 0.0, 2.206], [-1.538, 2.664, 2.206], [0.0, 3.553, 2.831], [-1.538, 0.888, 2.831], [-6.153, 3.553, 2.831], [-7.692, 0.888, 2.831], [-3.077, 3.553, 2.831], [-4.615, 0.888, 2.831], [0.005, 3.557, 4.718], [-1.538, 0.894, 4.718], [-6.153, 3.548, 4.728], [-7.687, 0.887, 4.728], [-3.08, 3.556, 4.717], [-4.62, 0.885, 4.729], [-7.686, 4.44, 5.351], [0.004, 1.782, 5.338], [-4.62, 4.435, 5.353], [-6.153, 1.775, 5.364], [-1.538, 4.444, 5.329], [-3.082, 1.781, 5.338], [-1.537, 4.445, 7.206], [-3.087, 1.782, 7.224], [-9.224, 1.785, 7.227], [-4.621, 4.427, 7.256], [-7.681, 4.443, 7.255], [-6.155, 1.776, 7.283], [-1.544, 2.668, 7.828], [-3.075, 5.332, 7.83], [-9.235, 5.334, 7.832], [-7.701, 2.673, 7.888], [-6.142, 5.326, 7.899], [-4.607, 2.654, 7.906], [-3.075, 5.33, 9.692], [-1.549, 2.655, 9.704], [-0.009, 0.013, 9.706], [-7.722, 2.673, 9.822], [-6.137, 0.01, 9.827], [-4.599, 2.626, 9.854], [-1.565, 4.411, 10.333], [-0.062, 1.761, 10.362], [-7.715, 4.5, 10.377], [-4.542, 4.428, 10.403], [-3.005, 1.724, 10.426], [-6.183, 1.792, 10.449], [-0.08, 1.683, 12.212], [-6.602, 1.64, 12.292], [-2.701, 1.657, 12.304], [-7.948, 3.133, 12.358], [-5.894, 5.171, 12.377], [-1.282, 0.126, 12.524], [-3.653, 3.353, 12.629], [-8.12, 0.762, 13.608], [-1.226, 2.547, 13.655], [-3.593, 0.66, 13.761], [-6.984, 4.283, 13.741], [-2.376, 4.309, 13.787], [-5.754, 2.579, 13.807], [-0.038, 1.628, 15.087], [-8.129, 3.365, 15.14], [-4.667, 1.599, 15.197], [-1.202, 5.225, 15.162], [-5.837, 5.199, 15.2], [-3.482, 3.331, 15.237], [-5.806, 2.551, 16.545], [-1.173, 2.556, 16.486], [-3.52, 0.666, 16.538], [-8.128, 0.684, 16.469], [-4.672, 4.279, 16.577], [-0.035, 4.287, 16.543], [-6.991, 1.602, 17.896], [-2.336, 1.628, 17.889], [-3.491, 3.356, 17.968], [-8.116, 3.347, 17.943], [-5.842, 5.205, 17.968], [-1.202, 5.215, 17.943], [-3.486, 0.694, 19.267], [-8.133, 0.684, 19.276], [-5.841, 2.537, 19.28], [-1.204, 2.554, 19.274], [-6.986, 4.275, 19.338], [-2.339, 4.292, 19.337], [-4.646, 1.616, 20.661], [-0.068, 1.624, 20.682], [-3.5, 3.344, 20.726], [-8.156, 3.358, 20.728], [-5.788, 5.21, 20.708], [-1.208, 5.224, 20.753]]}, "structure_relaxed_in_r2scan": {"lattice_angstrom": [[0.0, 5.329, 0.0], [-9.23, 0.0, 0.0], [3.939, -1.71, 38.682]], "species": ["V", "V", "V", "V", "C", "C", "C", "V", "C", "V", "V", "V", "C", "V", "V", "V", "V", "C", "Si", "Si", "Si", "Si", "Si", "Si", "C", "C", "C", "C", "C", "C", "Si", "Si", "Si", "Si", "Si", "Si", "C", "C", "C", "C", "C", "C", "Si", "Si", "Si", "Si", "Si", "Si", "C", "C", "C", "C", "C", "C", "Si", "Si", "Si", "Si", "Si", "Si", "C", "C", "C", "C", "C", "C", "Si", "Si", "Si", "Si", "Si", "Si", "C", "C", "C", "C", "C", "C", "Si", "Si", "Si", "Si", "Si", "Si", "C", "C", "C", "C", "C", "C", "Si", "Si", "Si", "Si", "Si", "Si", "C", "C", "C", "C", "C", "C", "Si", "Si", "Si", "Si", "Si", "Si", "C", "C", "C", "C", "C", "C", "Si", "Si", "Si", "Si", "Si", "Si", "C", "C", "C", "C", "C", "C", "Si", "Si", "Si", "Si", "Si", "Si", "C", "C", "C", "V", "V", "V", "V", "V", "V", "V", "C", "C", "V", "C", "V", "C", "V", "V", "V", "V", "V", "V", "V", "C", "C", "C", "C", "V", "V", "V", "V", "V", "V", "V", "V", "C", "C", "C", "C", "V", "V", "V", "V"], "cartesian_positions_angstrom": [[-0.515, 4.328, -16.687], [-2.839, 2.389, -16.664], [-7.418, 2.388, -16.684], [-5.177, 4.277, -16.641], [-4.024, 0.682, -16.588], [-8.567, 0.692, -16.621], [-1.678, 3.387, -15.271], [-0.451, 1.764, -15.271], [-6.284, 3.254, -15.224], [-2.866, 5.029, -15.237], [-7.444, 5.011, -15.213], [-5.118, 1.506, -15.049], [-1.615, 0.813, -14.03], [-2.867, 2.326, -14.031], [-0.559, 4.503, -14.01], [-5.113, 4.246, -13.957], [-7.458, 2.308, -13.898], [-6.391, 0.596, -13.652], [-4.317, 0.8, -12.468], [-7.832, 0.499, -12.28], [-3.113, 3.922, -12.284], [-1.93, 0.656, -12.226], [-8.774, 3.55, -12.149], [-6.411, 3.705, -12.098], [-4.626, 0.918, -10.5], [-1.527, 0.91, -10.406], [-7.697, 0.862, -10.374], [-3.083, 3.598, -10.397], [-9.192, 3.54, -10.324], [-6.154, 3.571, -10.281], [-3.095, 1.813, -9.814], [-6.154, 1.766, -9.799], [-1.527, 4.446, -9.769], [-9.216, 1.766, -9.76], [-4.608, 4.482, -9.768], [-7.684, 4.449, -9.662], [-3.081, 1.788, -7.907], [-6.15, 1.772, -7.889], [-1.532, 4.45, -7.878], [-9.232, 1.77, -7.867], [-4.611, 4.466, -7.875], [-7.692, 4.447, -7.808], [-4.616, 2.676, -7.26], [-1.541, 2.67, -7.253], [-3.073, 0.015, -7.251], [-7.689, 2.657, -7.232], [-0.004, 0.005, -7.217], [-6.146, 0.012, -7.222], [-6.149, 5.335, -5.334], [-7.69, 2.66, -5.34], [-3.074, 5.338, -5.353], [-4.614, 2.672, -5.357], [-0.004, 0.003, -5.331], [-1.541, 2.669, -5.353], [-7.69, 4.442, -4.718], [-0.003, 1.779, -4.717], [-4.611, 4.446, -4.721], [-6.149, 1.78, -4.717], [-1.542, 4.444, -4.719], [-3.078, 1.782, -4.723], [-7.692, 4.441, -2.831], [0.0, 1.776, -2.831], [-4.615, 4.441, -2.831], [-6.153, 1.776, -2.831], [-1.538, 4.441, -2.831], [-3.077, 1.776, -2.831], [0.0, 3.553, -2.204], [-1.538, 0.888, -2.204], [-6.153, 3.553, -2.204], [-7.692, 0.888, -2.204], [-3.077, 3.553, -2.204], [-4.615, 0.888, -2.204], [0.0, 3.553, -0.317], [-1.538, 0.888, -0.317], [-6.153, 3.553, -0.317], [-7.692, 0.888, -0.317], [-3.077, 3.553, -0.317], [-4.615, 0.888, -0.317], [-6.153, 5.329, 0.314], [-7.692, 2.664, 0.314], [-3.077, 5.329, 0.314], [-4.615, 2.664, 0.314], [0.0, 0.0, 0.314], [-1.538, 2.664, 0.314], [-6.153, 5.329, 2.206], [-7.692, 2.664, 2.206], [-3.077, 5.329, 2.206], [-4.615, 2.664, 2.206], [0.0, 0.0, 2.206], [-1.538, 2.664, 2.206], [0.0, 3.553, 2.831], [-1.538, 0.888, 2.831], [-6.153, 3.553, 2.831], [-7.692, 0.888, 2.831], [-3.077, 3.553, 2.831], [-4.615, 0.888, 2.831], [0.004, 3.553, 4.716], [-1.54, 0.889, 4.715], [-6.153, 3.545, 4.722], [-7.688, 0.884, 4.722], [-3.079, 3.552, 4.714], [-4.619, 0.882, 4.725], [-7.686, 4.436, 5.349], [0.002, 1.776, 5.339], [-4.618, 4.43, 5.353], [-6.153, 1.772, 5.36], [-1.538, 4.44, 5.336], [-3.081, 1.778, 5.342], [-1.538, 4.436, 7.212], [-3.083, 1.776, 7.22], [-9.23, 1.775, 7.219], [-4.616, 4.421, 7.246], [-7.682, 4.435, 7.243], [-6.155, 1.769, 7.268], [-1.543, 2.66, 7.844], [-3.075, 5.328, 7.843], [-9.233, 5.324, 7.846], [-7.706, 2.662, 7.875], [-6.139, 5.318, 7.889], [-4.607, 2.646, 7.905], [-3.069, 5.322, 9.7], [-1.544, 2.644, 9.71], [0.005, -0.009, 9.726], [-7.721, 2.661, 9.786], [-6.122, -0.002, 9.806], [-4.606, 2.619, 9.843], [-1.57, 4.397, 10.401], [-0.056, 1.743, 10.366], [-7.688, 4.479, 10.385], [-4.54, 4.422, 10.423], [-3.008, 1.721, 10.425], [-6.195, 1.779, 10.446], [-0.078, 1.706, 12.239], [-6.608, 1.649, 12.28], [-2.708, 1.702, 12.317], [-8.011, 3.196, 12.442], [-5.862, 5.178, 12.48], [-1.189, 0.096, 12.614], [-3.634, 3.421, 12.649], [-8.114, 0.797, 13.677], [-1.239, 2.562, 13.694], [-3.558, 0.683, 13.75], [-6.99, 4.307, 13.787], [-2.367, 4.33, 13.834], [-5.807, 2.571, 13.798], [-0.047, 1.654, 15.14], [-8.123, 3.359, 15.166], [-4.678, 1.618, 15.203], [-1.215, 5.282, 15.186], [-5.833, 5.244, 15.22], [-3.507, 3.327, 15.231], [-5.818, 2.589, 16.553], [-1.193, 2.602, 16.517], [-3.522, 0.683, 16.548], [-8.134, 0.684, 16.51], [-4.668, 4.3, 16.562], [-0.045, 4.309, 16.538], [-6.99, 1.624, 17.913], [-2.344, 1.643, 17.911], [-3.506, 3.356, 17.958], [-8.13, 3.354, 17.944], [-5.834, 5.233, 17.959], [-1.2, 5.251, 17.946], [-3.506, 0.692, 19.266], [-8.131, 0.686, 19.287], [-5.834, 2.57, 19.278], [-1.204, 2.585, 19.282], [-6.987, 4.293, 19.319], [-2.348, 4.309, 19.312], [-4.656, 1.636, 20.667], [-0.066, 1.63, 20.686], [-3.506, 3.351, 20.694], [-8.15, 3.349, 20.704], [-5.8, 5.241, 20.683], [-1.214, 5.254, 20.728]]}}], "notes_on_the_results": {"notes": ["the search could add or remove atoms at the chemical potentials given, as if from a reservoir, and the interface energy includes what that gained; had the two crystals been their only source, with pure elements left over, the same cells would give 2.93 J/m², or less if those elements reacted in turn"]}, "run_times": ["structure search with the learned potential PET-MAD, 2 runs (175 to 243 atoms): 1,246 to 1,674 s each on 16 vCPUs (AMD EPYC).", "r²SCAN relaxation in our DFT code, 2 runs (175 to 243 atoms): 254 to 484 s each on 16 vCPUs (AMD EPYC, Intel Xeon).", "r²SCAN single point in our DFT code (243 atoms): 1,620 s on 16 vCPUs (AMD EPYC).", "r²SCAN single point in our DFT code (175 atoms): 159 s on 16 vCPUs (AMD EPYC)."]}